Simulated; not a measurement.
{"formula": "Al(OH)3", "space_group": "P2_1/c", "property": "refractive index and optical absorption", "method": {"name": "r²SCAN+rVV10 by independent particles, moved to HSE06's gap, without excitons, local fields, phonons or spin–orbit coupling", "program": "dft", "known_error": "In our tests on 54 crystals with direct gaps over 1.2 eV, it missed the refractive index measured below the gap by 3% on average, while Abbe numbers were about a quarter too high, and absorption near the edge was often only half the measured."}, "notes": ["Local fields would lower the index and the absorption most for light polarised perpendicular to its layers. In our tests on four layered semiconductors, that index less the one within the layers was 0.2 to 0.6 too high, so a large birefringence may be half the real one, and a small one many times too small or of the wrong sign.", "The onsets share the error of HSE06's gap. In our tests on 19 crystals other than halides to which it gave over 6 eV, HSE06 missed the measured gap, mostly an edge of absorption, by 0.65 eV on average, and was usually too narrow.", "The remaining notes are on the crystal's structure and ground state.", "The gap in r²SCAN+rVV10 is typically 20 to 30% too narrow, by our tests."], "values": {"refractive_index_at_long_wavelengths": 1.58, "electronic_permittivity": 2.49, "refractive_index_at_589_nm": 1.59, "refractive_index_at_589_nm_by_polarisation": {"along b": 1.58, "at 36° from c": 1.59, "at 19° from a": 1.6}, "birefringence_at_long_wavelengths": 0.027, "birefringence_at_589_nm": 0.027, "abbe_number": 91, "onset_of_direct_absorption_at_1_per_μm_eV": 7.65, "onset_above_band_gap_eV": 0.06, "onset_of_direct_absorption_at_10_per_μm_eV": 8.29, "direct_absorption_at_589_nm_per_μm": 0, "efficiency_of_an_ideal_solar_cell_0.5_μm_thick_by_direct_absorption_percent": 0.0}, "measured": ["Measured on Al(OH)3 (bayerite, P21/c): refractive index 1.583 (at 589 nm).", "Measured on Al(OH)3 (phase not stated): refractive index 1.57 (powder).", "Measured on Al(OH)3 (gibbsite, P21/c): refractive index 1.566 (at 589 nm).", "Measured on Al(OH)3 (bayerite, P21/c): refractive index 1.58 (average index).", "Measured on Al(OH)3 (phase not stated): refractive index 1.58 (at 589.3 nm, 293 K).", "Measured on Al(OH)3 (gibbsite, P21/c): size of the birefringence 0.021 (at 589 nm).", "Measured on Al(OH)3 (hydrargillite (gibbsite), P21/c): size of the birefringence 0.023.", "Measured on Al(OH)3 (gibbsite, P21/c): size of the birefringence 0.02 (at 589 nm)."], "structure": {"cell": {"a": 4.814, "b": 8.611, "c": 5.038, "beta": 107.03}, "sites": [["Al", "4e", 0.027, 0.1659, 0.0431], ["O", "4e", 0.1781, 0.669, 0.188], ["O", "4e", 0.2297, 0.5177, 0.6941], ["O", "4e", 0.2593, 0.1971, 0.8094], ["H", "4e", 0.2245, 0.5399, 0.8821], ["H", "4e", 0.3853, 0.1162, 0.7764], ["H", "4e", 0.3868, 0.6805, 0.2539]], "relaxed_in": "r²SCAN+rVV10", "starting_structure": "a calculated one from the Materials Project"}, "ground_state": {"method": "r²SCAN+rVV10", "program": "dft", "energy_above_hull_meV_per_atom": 15, "magnetic_order": "none"}, "notes_on_the_results": {"notes": ["Every transition is moved up by 1.25 eV, which makes the least direct gap 7.59 eV, as in HSE06. That is also its band gap.", "The transition across r²SCAN+rVV10's least direct gap, at Γ, is allowed: its Kane energy 2|p|²/m is 1.94 eV, as a mean over polarisations. Another strong transition lies only 0.09 eV higher, and isn't counted.", "Some polarisation reaches 1 per μm at 7.60 eV, and at 7.88 eV all of them do, a spread of 0.28 eV. The first polarisation lies along b and the last along c, 90° apart.", "The remaining notes are on the crystal's structure and ground state.", "The crystal lies 15 meV per atom above another structure of this formula, one from the Materials Project in space group P2_12_12_1."]}, "run_times": {"this_property": ["HSE06 single point with band energies (28 atoms, 32 k-points, bands at 1 k-point): 14 s on 16 vCPUs (AMD EPYC).", "r²SCAN+rVV10 single point with independent-particle optics (28 atoms, 84 k-points, 42-point k-mesh for the optics, 108 bands, k·p interpolation between the k-points): 25 s on 16 vCPUs (AMD EPYC).", "r²SCAN+rVV10 single point with independent-particle optics (28 atoms, 84 k-points, 1 k-point for the optics, 44 empty bands): 9 s on 16 vCPUs (AMD EPYC).", "Together these used 13 vCPU-minutes."]}}